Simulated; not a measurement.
{"title": "Electromigration barriers: the Si vacancy on TiSi2(001)", "crystal": {"formula": "TiSi2", "structure": "C49", "space group": "Cmcm (63)", "r²SCAN conventional cell's edges in Å, and its angles": [3.527, 13.514, 3.565, 90.0, 90.0, 90.0]}, "face": "An ideal cut, bare and relaxed, with no search for a reconstruction or segregation. It has Si and Ti outermost.", "method": "Plane-wave PAW DFT, in a periodic slab of 126 atoms, 9.0 Å thick, with its lowest layers held, about 15 Å of vacuum and a dipole correction, at the perfect crystal's lattice at 0 K, with no spin–orbit coupling or zero-point energy. The learned potential PET-MAD proposed the starting structures, and gives none of the values. Structures and vibrations are r²SCAN's, without spin, with 0.25 eV of Gaussian smearing and k-points about 0.23 Å⁻¹ apart. Energies are single points on an interpolated mesh that is twice as fine, extrapolated from 0.15 eV of smearing to none, each with a search for lower electronic and magnetic states at 0.23 Å⁻¹. PBEsol and RPBE take those structures, scaled to their own volumes of the crystal. The smooth cutoff's middle is 360 eV in r²SCAN and 360 eV in the others. In our usual cell, of 90 sites, the defect came too near its own image, so the whole search was repeated in this wider one. The runs below include every cell's, and our tests of size began from the usual cells. The chemical potentials come from a bulk cell of 108 sites.", "lab_check": "This method missed its lab check. The main method differed from 11 measured barriers of a metal's own adatom, on faces of Al, Cu, Ir, Rh and W, by 22% on average (9 too high), and gave no value for 1 more. Our limit for passing is 20%. Vacancies, formation energies and compounds' faces are unchecked.", "our_tests": "In r²SCAN, on pure metals, larger slabs moved 47 defects' easiest barriers on average by 5% of their mean size (0.29 eV at most, and 8 by over 10%), their formation energies by 10% (0.22 eV, and 22), and 39 activation energies by 4% (0.28 eV, and 7). Denser k-points moved barriers and activation energies by under 1% on average, and δD's prefactor by up to twofold. Compounds' faces weren't tested so. A search can miss a lower form or route. ", "about": "As this defect travels it carries 1 Si atom the other way. A migration barrier is the highest saddle of the lowest route found on which the defect advances without end, over the lowest form that has the same atoms, which needn't lie on that route. How much it carries depends on its number too, so the activation energy adds its formation energy, with atoms taken from or given to the bulk. That is an effective energy at 300 °C, with the chemical potentials that the bulk's single defects set at the exact composition. δD is its number per area in equilibrium, with its vibrations' entropy, times its diffusion coefficient and an atom's volume, on a terrace with no steps or thermal expansion. Neither δD nor the activation energy is given where it forms for under 0.15 eV in this slab, since a face with so cheap a defect wouldn't stay as it was cut. Rates are from classical harmonic transition-state theory, with the forms in equilibrium with each other, and are poor for barriers under about 0.15 eV. All methods use r²SCAN's vibrations of all the free atoms, in which any mode under 1.0 THz counts as that, but for a saddle's unstable one. Diffusion is that of a walk on the listed hops. A hop with no prefactor of its own takes that of r²SCAN's limiting one, and a form with no vibrations of its own takes the entropy of r²SCAN's lowest. The walk's count of parallel paths can be threefold off. The temperatures stand for a working chip, an accelerated test and the hottest step in making its wiring, at zero pressure. The current's force isn't calculated here. Lengths are in Å, volumes in Å³, charges in e and moments in μB. Bader charges are rough, and are left out where the program found their basins unstable.", "search": {"about": "The potential tried hops of near atoms of either element into an empty site, and of two in a chain where one alone fell back. The defect had to stay within about 5 Å across, with at most three further misplaced atoms or empty sites, and no deeper than 1.6 Å. It sought no saddle over 7 eV. r²SCAN screened the likely hops by single points, and refined the lowest routes by climbing-image elastic bands.", "on the potential": {"forms": 10, "elastic bands": 53}, "in r²SCAN": {"single points": 16, "relaxations": 3, "elastic bands": 3}}, "effective formation energy of its lowest form, eV": {"r²SCAN": 0.9}, "supercell": [[12.3443, -6.757, 0.0], [0.0, 13.514, 0.0], [0.0, 0.0, 24.0]], "top layers of the clean face, in r²SCAN": {"Si": {"mean Bader charge": -0.56}, "Ti": {"mean Bader charge": 1.29}}, "forms, with energies over each method's lowest": [{"form": 1, "energy, eV": {"r²SCAN": 0.0, "PBEsol": 0.0, "RPBE": 0.0}, "in r²SCAN": {"parts": [{"part": "Si vacancy", "site's depth under the top": 0.0, "neighbours": {"Si": "1 at 2.15", "Ti": "2 at 2.73, 2 at 2.75"}, "neighbours in the perfect cell": {"Si": "1 at 2.35", "Ti": "2 at 2.65, 2 at 2.68"}, "neighbours' mean Bader charges": {"Si": -1.06, "Ti": 1.27}}], "structure": {"elements, in order": "Si42Ti21Si41Ti21", "positions": [[1.7635, 0.7883, 6.5], [3.5269, 3.3745, 6.5], [3.5269, 5.9687, 8.2826], [1.7635, 3.3824, 8.2826], [1.7635, 0.7883, 10.0652], [3.5269, 3.3745, 10.0652], [3.5269, 7.5453, 6.5], [5.2904, 10.1315, 6.5], [5.2904, -0.7883, 8.2826], [3.5269, 10.1394, 8.2826], [3.5269, 7.5453, 10.0652], [5.2904, 10.1315, 10.0652], [5.2904, 0.7883, 6.5], [7.0539, 3.3745, 6.5], [7.0539, 5.9687, 8.2826], [5.2904, 3.3824, 8.2826], [5.2904, 0.7883, 10.0652], [7.0539, 3.3745, 10.0652], [7.0539, 7.5453, 6.5], [8.8173, -3.3825, 6.5], [8.8173, -0.7883, 8.2826], [7.0539, -3.3746, 8.2826], [7.0539, 7.5453, 10.0652], [8.8173, -3.3825, 10.0652], [8.8173, 0.7883, 6.5], [10.5808, 3.3745, 6.5], [10.5808, 5.9687, 8.2826], [8.8173, 3.3824, 8.2826], [8.8173, 0.7883, 10.0652], [10.5808, 3.3745, 10.0652], [10.5808, 7.5453, 6.5], [0.0, 3.3745, 6.5], [0.0, 5.9687, 8.2826], [10.5808, -3.3746, 8.2826], [10.5808, 7.5453, 10.0652], [0.0, 3.3745, 10.0652], [0.0, 7.5453, 6.5], [1.7635, 10.1315, 6.5], [1.7635, -0.7883, 8.2826], [0.0, 10.1394, 8.2826], [0.0, 7.5453, 10.0652], [1.7635, 10.1315, 10.0652], [1.7635, 5.3626, 6.5], [3.5269, 1.3943, 8.2826], [1.7635, 5.3626, 10.0652], [3.5269, -1.3944, 6.5], [5.2904, 8.1513, 8.2826], [3.5269, -1.3944, 10.0652], [5.2904, 5.3626, 6.5], [7.0539, 1.3943, 8.2826], [5.2904, 5.3626, 10.0652], [7.0539, -1.3944, 6.5], [8.8173, 8.1513, 8.2826], [7.0539, -1.3944, 10.0652], [8.8173, 5.3626, 6.5], [10.5808, 1.3943, 8.2826], [8.8173, 5.3626, 10.0652], [10.5808, -1.3944, 6.5], [0.0, 1.3943, 8.2826], [10.5808, -1.3944, 10.0652], [0.0, 12.1196, 6.5], [1.7635, 8.1513, 8.2826], [0.0, 12.1196, 10.0652], [3.527, 5.99, 11.8736], [1.7639, 3.3976, 11.861], [1.7624, 0.7768, 13.6274], [3.527, 3.4205, 13.7731], [1.7167, 3.3547, 15.392], [5.2869, -0.7933, 11.8547], [3.5269, 10.1491, 11.8655], [3.5269, 7.3903, 13.7727], [5.294, 10.1523, 13.6921], [5.2976, -0.6079, 15.5229], [3.5268, 10.0917, 15.389], [7.0617, 5.9634, 11.8424], [5.2898, 3.3975, 11.861], [5.2915, 0.7765, 13.6276], [7.0638, 3.3777, 13.6933], [6.9908, 6.1548, 15.5059], [5.3373, 3.3543, 15.3919], [8.8211, -0.7937, 11.8542], [7.0513, -3.3585, 11.8537], [7.0619, 7.5374, 13.605], [8.8208, -3.3676, 13.6963], [8.8302, -0.6045, 15.5213], [7.0627, -3.3613, 15.3868], [10.577, 5.9634, 11.8543], [8.8196, 3.3998, 11.8553], [8.823, 0.7757, 13.6231], [10.5773, 3.3895, 13.6966], [10.5679, 6.1533, 15.5213], [8.8307, 3.3651, 15.394], [-0.0079, 5.9636, 11.8424], [10.5786, -3.3572, 11.8552], [10.575, 7.5333, 13.6228], [-0.01, 3.3778, 13.6934], [0.0627, 6.1545, 15.5054], [10.567, -3.3918, 15.394], [1.7669, -0.7933, 11.8548], [0.0024, 10.1555, 11.8538], [-0.0082, 7.5376, 13.6049], [1.7598, 10.1524, 13.6919], [1.7563, -0.6082, 15.5222], [-0.0087, 10.1525, 15.3868], [3.5269, 1.3931, 11.8517], [1.735, 5.383, 13.6261], [3.5267, 1.3628, 15.3369], [5.2795, 8.1464, 11.8593], [3.527, -1.3529, 13.6669], [5.3707, 8.1853, 15.292], [7.0555, 1.3859, 11.8433], [5.3188, 5.3829, 13.6259], [7.0606, 1.3622, 15.3247], [8.8197, 8.147, 11.8429], [7.0567, -1.3466, 13.6561], [8.8146, 8.1275, 15.3133], [10.5783, 1.39, 11.843], [8.8042, 5.3961, 13.6725], [10.5835, 1.3704, 15.3133], [-0.0016, 1.3859, 11.8434], [10.5939, -1.3611, 13.6722], [-0.0066, 1.362, 15.3246], [1.7743, 8.1465, 11.8593], [-0.0032, 12.1674, 13.6563], [1.6831, 8.1851, 15.292]]}}}, {"form": 2, "energy, eV": {"r²SCAN": 0.31, "PBEsol": 0.25, "RPBE": 0.26}, "in r²SCAN": {"parts": [{"part": "Si vacancy", "site's depth under the top": 0.1}]}}], "hops, with energies likewise": [{"hop": 1, "from form": 2, "to form": 2, "moves": ["Si goes 3.53 Å, from Si's site to Si's site"], "saddle, eV": {"r²SCAN": 0.91, "PBEsol": 1.03, "RPBE": 0.87}, "r²SCAN Vineyard prefactor from form 1, THz": 12.0}, {"hop": 2, "from form": 2, "to form": 1, "moves": ["Si goes 3.39 Å, from Si's site to Si's site"], "saddle, eV": {"r²SCAN": 1.26, "PBEsol": 1.22, "RPBE": 1.13}}, {"hop": 3, "from form": 1, "to form": 2, "moves": ["Si goes 3.86 Å, from Si's site to Si's site"], "saddle, eV": {"r²SCAN": 2.17, "PBEsol": 2.31, "RPBE": 1.99}, "r²SCAN Vineyard prefactor from form 1, THz": 39.0}], "directions": {"along [100]": {"the hops in one period of r²SCAN's route, each in some orientation and sense": [1], "limiting hop": {"r²SCAN": 1, "PBEsol": 1, "RPBE": 1}, "migration barrier, eV": {"r²SCAN": 0.91, "PBEsol": 1.03, "RPBE": 0.87, "spread": "0.17 eV, or 18% of their mean size"}, "form 1 isn't on this route, whose barrier from its own lowest form is, in eV": {"r²SCAN": 0.61, "PBEsol": 0.78, "RPBE": 0.6}, "activation energy, with its formation, eV": {"r²SCAN": 1.82, "PBEsol": 2.01, "RPBE": 1.69, "spread": "0.32 eV, or 17% of their mean size"}, "rates": {"r²SCAN unstable mode, i THz": 1.2, "r²SCAN Vineyard prefactor from form 1, in the fixed cell, THz": 12.0, "log10 of the passages over one such saddle each way, per second, over the number of defects in the lowest form": {"100 °C": {"r²SCAN": 0.7, "PBEsol": -0.9, "RPBE": 1.4, "spread": 2.3}, "300 °C": {"r²SCAN": 5.0, "PBEsol": 4.0, "RPBE": 5.5, "spread": 1.5}, "400 °C": {"r²SCAN": 6.2, "PBEsol": 5.3, "RPBE": 6.6, "spread": 1.3}}}, "log10 of the defect's own diffusion coefficient at 300 °C, in cm²/s": {"r²SCAN": -9.9, "PBEsol": -10.9, "RPBE": -9.4}, "log10 of δD, in cm³/s": {"100 °C": {"r²SCAN": -34.6, "PBEsol": -37.2, "RPBE": -32.9, "spread": 4.3}, "300 °C": {"r²SCAN": -26.1, "PBEsol": -27.8, "RPBE": -24.9, "spread": 2.9}, "400 °C": {"r²SCAN": -23.7, "PBEsol": -25.1, "RPBE": -22.7, "spread": 2.4}}, "limiting saddle, in r²SCAN": {"moving atoms": [{"element": "Si", "off the straight line": 0.65, "neighbours": {"Si": "1 at 2.30, 1 at 2.33", "Ti": "1 at 2.58"}, "Bader charge": -0.32}], "structure": {"elements, in order": "Si42Ti21Si41Ti21", "positions": [[1.7635, 0.7883, 6.5], [3.5269, 3.3745, 6.5], [3.5269, 5.9687, 8.2826], [1.7635, 3.3824, 8.2826], [1.7635, 0.7883, 10.0652], [3.5269, 3.3745, 10.0652], [3.5269, 7.5453, 6.5], [5.2904, 10.1315, 6.5], [5.2904, -0.7883, 8.2826], [3.5269, 10.1394, 8.2826], [3.5269, 7.5453, 10.0652], [5.2904, 10.1315, 10.0652], [5.2904, 0.7883, 6.5], [7.0539, 3.3745, 6.5], [7.0539, 5.9687, 8.2826], [5.2904, 3.3824, 8.2826], [5.2904, 0.7883, 10.0652], [7.0539, 3.3745, 10.0652], [7.0539, 7.5453, 6.5], [8.8173, -3.3825, 6.5], [8.8173, -0.7883, 8.2826], [7.0539, -3.3746, 8.2826], [7.0539, 7.5453, 10.0652], [8.8173, -3.3825, 10.0652], [8.8173, 0.7883, 6.5], [10.5808, 3.3745, 6.5], [10.5808, 5.9687, 8.2826], [8.8173, 3.3824, 8.2826], [8.8173, 0.7883, 10.0652], [10.5808, 3.3745, 10.0652], [10.5808, 7.5453, 6.5], [0.0, 3.3745, 6.5], [0.0, 5.9687, 8.2826], [10.5808, -3.3746, 8.2826], [10.5808, 7.5453, 10.0652], [0.0, 3.3745, 10.0652], [0.0, 7.5453, 6.5], [1.7635, 10.1315, 6.5], [1.7635, -0.7883, 8.2826], [0.0, 10.1394, 8.2826], [0.0, 7.5453, 10.0652], [1.7635, 10.1315, 10.0652], [1.7635, 5.3626, 6.5], [3.5269, 1.3943, 8.2826], [1.7635, 5.3626, 10.0652], [3.5269, -1.3944, 6.5], [5.2904, 8.1513, 8.2826], [3.5269, -1.3944, 10.0652], [5.2904, 5.3626, 6.5], [7.0539, 1.3943, 8.2826], [5.2904, 5.3626, 10.0652], [7.0539, -1.3944, 6.5], [8.8173, 8.1513, 8.2826], [7.0539, -1.3944, 10.0652], [8.8173, 5.3626, 6.5], [10.5808, 1.3943, 8.2826], [8.8173, 5.3626, 10.0652], [10.5808, -1.3944, 6.5], [0.0, 1.3943, 8.2826], [10.5808, -1.3944, 10.0652], [0.0, 12.1196, 6.5], [1.7635, 8.1513, 8.2826], [0.0, 12.1196, 10.0652], [3.5269, 5.9605, 11.8622], [1.7311, 3.4074, 11.8802], [1.7301, 0.8158, 13.6291], [3.527, 3.3494, 13.5061], [3.527, 6.2307, 15.6289], [5.2911, -0.7778, 11.8588], [3.5269, 10.1631, 11.8681], [3.5269, 7.5198, 13.6394], [5.2941, 10.1605, 13.7138], [5.3026, -0.5381, 15.5311], [3.527, 10.1453, 15.3987], [7.0436, 5.9582, 11.8525], [5.3228, 3.4074, 11.8802], [5.3237, 0.8157, 13.6292], [7.0265, 3.3668, 13.7423], [7.0551, 6.2033, 15.5213], [3.5271, 3.9047, 15.7332], [8.8254, -0.8065, 11.8468], [7.0511, -3.3531, 11.8558], [7.038, 7.5442, 13.6059], [8.8196, -3.3666, 13.6871], [8.8542, -0.6166, 15.5114], [7.0782, -3.369, 15.3921], [10.5727, 5.9504, 11.8468], [8.7886, 3.3964, 11.8864], [8.8516, 0.7659, 13.6014], [10.5785, 3.3904, 13.6871], [10.544, 6.1404, 15.5114], [8.8314, 3.3549, 15.3833], [0.0103, 5.9582, 11.8525], [10.6096, -3.3606, 11.8865], [10.5465, 7.5228, 13.6013], [0.0273, 3.3668, 13.7424], [-0.0012, 6.2033, 15.5213], [10.5667, -3.4021, 15.3833], [1.7628, -0.7778, 11.8588], [0.0028, 10.1608, 11.8558], [0.0159, 7.5442, 13.6059], [1.7597, 10.1605, 13.7138], [1.7512, -0.538, 15.531], [-0.0244, 10.145, 15.3921], [3.5269, 1.3864, 11.8552], [1.7672, 5.405, 13.6592], [3.5269, 1.3659, 15.2775], [5.2834, 8.1583, 11.8454], [3.5269, -1.3268, 13.6729], [5.2942, 8.153, 15.3297], [7.0626, 1.3811, 11.8364], [5.2866, 5.4049, 13.6592], [7.1675, 1.3183, 15.3083], [8.808, 8.1543, 11.8401], [7.0548, -1.3415, 13.6658], [8.7957, 8.1346, 15.3089], [10.5901, 1.3974, 11.8401], [8.8065, 5.4011, 13.6669], [10.6024, 1.3777, 15.3089], [-0.0087, 1.3811, 11.8364], [10.5916, -1.3559, 13.6669], [-0.1137, 1.3183, 15.3083], [1.7705, 8.1583, 11.8454], [-0.0009, 12.1724, 13.6658], [1.7597, 8.153, 15.3297]]}}}, "across [100]": {"the hops in one period of r²SCAN's route, each in some orientation and sense": [3, 2], "limiting hop": {"r²SCAN": 3, "PBEsol": 3, "RPBE": 3}, "migration barrier, eV": {"r²SCAN": 2.17, "PBEsol": 2.31, "RPBE": 1.99, "spread": "0.32 eV, or 15% of their mean size"}, "activation energy, with its formation, eV": {"r²SCAN": 3.08, "PBEsol": 3.28, "RPBE": 2.81, "spread": "0.47 eV, or 15% of their mean size"}, "rates": {"r²SCAN unstable mode, i THz": 3.7, "r²SCAN Vineyard prefactor from form 1, in the fixed cell, THz": 39.0, "log10 of the passages over one such saddle each way, per second, over the number of defects in the lowest form": {"100 °C": {"r²SCAN": -15.8, "PBEsol": -17.6, "RPBE": -13.3, "spread": 4.3}, "300 °C": {"r²SCAN": -5.5, "PBEsol": -6.7, "RPBE": -3.9, "spread": 2.8}, "400 °C": {"r²SCAN": -2.7, "PBEsol": -3.7, "RPBE": -1.3, "spread": 2.4}}}, "log10 of the defect's own diffusion coefficient at 300 °C, in cm²/s": {"r²SCAN": -19.9, "PBEsol": -21.1, "RPBE": -18.2}, "log10 of δD, in cm³/s": {"100 °C": {"r²SCAN": -50.5, "PBEsol": -53.4, "RPBE": -47.0, "spread": 6.4}, "300 °C": {"r²SCAN": -36.0, "PBEsol": -37.9, "RPBE": -33.8, "spread": 4.1}, "400 °C": {"r²SCAN": -32.0, "PBEsol": -33.6, "RPBE": -30.1, "spread": 3.5}}, "limiting saddle, in r²SCAN": {"moving atoms": [{"element": "Si", "off the straight line": 0.93, "neighbours": {"Ti": "2 at 2.40", "Si": "1 at 2.46"}, "Bader charge": -0.55}], "structure": {"elements, in order": "Si42Ti21Si41Ti21", "positions": [[1.7635, 0.7883, 6.5], [3.5269, 3.3745, 6.5], [3.5269, 5.9687, 8.2826], [1.7635, 3.3824, 8.2826], [1.7635, 0.7883, 10.0652], [3.5269, 3.3745, 10.0652], [3.5269, 7.5453, 6.5], [5.2904, 10.1315, 6.5], [5.2904, -0.7883, 8.2826], [3.5269, 10.1394, 8.2826], [3.5269, 7.5453, 10.0652], [5.2904, 10.1315, 10.0652], [5.2904, 0.7883, 6.5], [7.0539, 3.3745, 6.5], [7.0539, 5.9687, 8.2826], [5.2904, 3.3824, 8.2826], [5.2904, 0.7883, 10.0652], [7.0539, 3.3745, 10.0652], [7.0539, 7.5453, 6.5], [8.8173, -3.3825, 6.5], [8.8173, -0.7883, 8.2826], [7.0539, -3.3746, 8.2826], [7.0539, 7.5453, 10.0652], [8.8173, -3.3825, 10.0652], [8.8173, 0.7883, 6.5], [10.5808, 3.3745, 6.5], [10.5808, 5.9687, 8.2826], [8.8173, 3.3824, 8.2826], [8.8173, 0.7883, 10.0652], [10.5808, 3.3745, 10.0652], [10.5808, 7.5453, 6.5], [0.0, 3.3745, 6.5], [0.0, 5.9687, 8.2826], [10.5808, -3.3746, 8.2826], [10.5808, 7.5453, 10.0652], [0.0, 3.3745, 10.0652], [0.0, 7.5453, 6.5], [1.7635, 10.1315, 6.5], [1.7635, -0.7883, 8.2826], [0.0, 10.1394, 8.2826], [0.0, 7.5453, 10.0652], [1.7635, 10.1315, 10.0652], [1.7635, 5.3626, 6.5], [3.5269, 1.3943, 8.2826], [1.7635, 5.3626, 10.0652], [3.5269, -1.3944, 6.5], [5.2904, 8.1513, 8.2826], [3.5269, -1.3944, 10.0652], [5.2904, 5.3626, 6.5], [7.0539, 1.3943, 8.2826], [5.2904, 5.3626, 10.0652], [7.0539, -1.3944, 6.5], [8.8173, 8.1513, 8.2826], [7.0539, -1.3944, 10.0652], [8.8173, 5.3626, 6.5], [10.5808, 1.3943, 8.2826], [8.8173, 5.3626, 10.0652], [10.5808, -1.3944, 6.5], [0.0, 1.3943, 8.2826], [10.5808, -1.3944, 10.0652], [0.0, 12.1196, 6.5], [1.7635, 8.1513, 8.2826], [0.0, 12.1196, 10.0652], [3.5269, 6.0667, 11.9387], [1.7747, 3.4119, 11.8608], [1.7655, 0.8155, 13.6089], [3.5269, 3.4494, 13.7823], [1.7085, 3.3776, 15.3854], [5.2816, -0.794, 11.8562], [3.5269, 10.1446, 11.9577], [3.5269, 7.3984, 14.0427], [5.2931, 10.1421, 13.7842], [5.3239, -0.544, 15.5052], [3.527, 8.1135, 16.3981], [7.0667, 5.9336, 11.8204], [5.2791, 3.4119, 11.8608], [5.2883, 0.8154, 13.6088], [7.0622, 3.3825, 13.6616], [7.1648, 6.0471, 15.4609], [5.3453, 3.3776, 15.3854], [8.8013, -0.803, 11.833], [7.0097, -3.3621, 11.8905], [7.1498, 7.4742, 13.564], [8.8406, -3.3765, 13.6511], [8.8077, -0.6078, 15.5104], [7.1668, -3.297, 15.3856], [10.5968, 5.954, 11.833], [8.8154, 3.3925, 11.8304], [8.8016, 0.7612, 13.5978], [10.5576, 3.3805, 13.6511], [10.5905, 6.1491, 15.5104], [8.812, 3.3991, 15.3673], [-0.0128, 5.9336, 11.8204], [10.5828, -3.3645, 11.8304], [10.5965, 7.5181, 13.5978], [-0.0083, 3.3824, 13.6616], [-0.1109, 6.0472, 15.461], [10.5861, -3.3579, 15.3673], [1.7723, -0.7939, 11.8563], [0.0442, 10.1519, 11.8906], [-0.096, 7.4742, 13.564], [1.7608, 10.1421, 13.7843], [1.73, -0.544, 15.5053], [-0.113, 10.2169, 15.3856], [3.5269, 1.4063, 11.8437], [1.722, 5.4059, 13.6448], [3.5269, 1.3682, 15.34], [5.271, 8.1437, 11.9069], [3.5269, -1.3123, 13.6598], [5.7003, 8.1207, 15.3764], [7.0472, 1.3928, 11.8322], [5.3319, 5.4059, 13.6448], [7.0633, 1.393, 15.3123], [8.8391, 8.1464, 11.8177], [7.057, -1.326, 13.6494], [8.868, 8.1314, 15.2855], [10.559, 1.3894, 11.8177], [8.8468, 5.384, 13.6074], [10.5301, 1.3745, 15.2855], [0.0067, 1.3928, 11.8322], [10.5514, -1.373, 13.6074], [-0.0094, 1.393, 15.3123], [1.7829, 8.1437, 11.907], [-0.0031, 12.188, 13.6495], [1.3536, 8.1208, 15.3765]]}}}}, "in a cell of 90 sites, which isn't used": {"effective formation energy, eV": {"r²SCAN": 0.89, "PBEsol": 0.96}, "migration barrier, eV": {"along [100]": {"r²SCAN": 0.87, "PBEsol": 1.0}, "across [100]": {"r²SCAN": 2.04, "PBEsol": 2.3, "RPBE": 1.91}}}, "for reference, copper's vacancy on (111), calculated alike": {"migration barrier, eV": {"r²SCAN": 0.74, "PBEsol": 0.75, "RPBE": 0.63}, "activation energy, with its formation, eV": {"r²SCAN": 1.61, "PBEsol": 1.68, "RPBE": 1.35}}, "doubts": ["In r²SCAN the Ti vacancy on (001) forms for under 0.15 eV, so in equilibrium this face wouldn't stay as it was cut.", "Some of these results are doubtful; see the notes after them."], "notes_on_the_results": {"doubts": ["In r²SCAN the Si adatom on (001) forms for under 0.15 eV, so in equilibrium this face wouldn't stay as it was cut."]}, "run_times": ["r²SCAN relaxation of the crystal, and its stresses in each functional, in the DFT code (6 atoms): 96 s on 16 vCPUs (AMD EPYC).", "r²SCAN relaxation of the clean face in the DFT code (18 atoms): 13 s on 16 vCPUs (AMD EPYC).", "r²SCAN relaxation, 12 runs (89 to 126 atoms): 9 to 21 s each on one H100.", "r²SCAN single point, with a search for lower electronic states, in the DFT code, 7 runs (90 to 126 atoms): 19 to 33 s each on one H100.", "PBEsol single point, with a search for lower electronic states, in the DFT code, 12 runs (89 to 90 atoms): 96 to 273 s each on 16 vCPUs (AMD EPYC, AMD EPYC 9755, Intel Xeon, Intel Xeon 6975P-C).", "RPBE single point, with a search for lower electronic states, in the DFT code, 12 runs (89 to 90 atoms): 122 to 382 s each on 16 vCPUs (AMD EPYC, AMD EPYC 9755, Intel Xeon, Intel Xeon 6975P-C).", "r²SCAN vibrations in the DFT code (90 atoms): 1,109 s on 16 vCPUs (Intel Xeon).", "search for forms and paths on a learned potential, 2 runs (89 to 125 atoms): 998 to 1,391 s each on 16 vCPUs (AMD EPYC, Intel Xeon).", "r²SCAN single points on proposed structures in the DFT code, 6 runs (89 atoms): 118 to 556 s each on 16 vCPUs (AMD EPYC, AMD EPYC 9755, Intel Xeon, Intel Xeon 6975P-C).", "r²SCAN climbing-image elastic band in the DFT code, 7 runs (89 to 125 atoms): 459 to 946 s each on 16 vCPUs (AMD EPYC, AMD EPYC 9755, AMD EPYC 9R45, Intel Xeon 6975P-C).", "r²SCAN climbing-image elastic band in the DFT code, 4 runs (89 atoms): 23 to 32 s each on one H100.", "r²SCAN single point, with a search for lower electronic states, in the DFT code, 11 runs (89 atoms): 194 to 507 s each on 16 vCPUs (AMD EPYC, Intel Xeon, Intel Xeon 6975P-C, Intel Xeon Platinum 8488C).", "r²SCAN vibrations, for some of the atoms, in the DFT code, 7 runs (89 atoms): 1,632 to 4,516 s each on 16 vCPUs (AMD EPYC, AMD EPYC 9755, Intel Xeon).", "PBEsol single point, with a search for lower electronic states, in the DFT code, 6 runs (125 to 126 atoms): 17 to 29 s each on one H100.", "RPBE single point, with a search for lower electronic states, in the DFT code, 6 runs (125 to 126 atoms): 19 to 36 s each on one H100.", "r²SCAN vibrations in the DFT code (126 atoms): 46 s on one H100.", "r²SCAN single points on proposed structures in the DFT code, 3 runs (125 atoms): 15 to 21 s each on one H100.", "r²SCAN vibrations, for some of the atoms, in the DFT code, 9 runs (125 atoms): 73 to 91 s each on one H100."]}